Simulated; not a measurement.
{"title": "H₂O breaking the Si–Ge dimer bond of (*Ge)(*GeH)(*Si)Si(OH), with a second H₂O as the proton's relay, on Si₀.₅Ge₀.₅(100)-(2×1), with one H on each dimer atom, at site 2", "sort": "cleavage of a dimer bond", "process": "chemical etching, by neutral molecules or atoms in a vacuum, with no ions, light or solvent", "equation": "(*Ge)(*GeH)(*Si)Si(OH) + H₂O(g) + H₂O(g) → (*Ge)(*Si)Si(OH)₂ + *GeH₂ + H₂O(g)", "notation": "A star marks an atom that is bound to the rest of the solid, a dot a dangling bond, and (g) one molecule or atom in the gas.", "surface": "Si₀.₅Ge₀.₅(100)-(2×1), with one H on each dimer atom. On the reacting Si atom, OH took the place of H.", "molecules": ["H₂O, water"], "series": [{"series": "A molecule breaks one of a surface atom's bonds (the etchant: H₂O; the surface: Si₀.₅Ge₀.₅(100)-(2×1), with one H on each dimer atom; the site: 2; the bond: to *GeH (a dimer bond); the atom's end groups: (OH); the atom's bonds to the solid: 3)", "what_changes": "the proton's relay", "here": "H₂O"}, {"series": "A molecule breaks one of a surface atom's bonds (the etchant: H₂O; the proton's relay: H₂O; the surface: Si₀.₅Ge₀.₅(100)-(2×1), with one H on each dimer atom; the site: 2; the atom's end groups: (OH); the atom's bonds to the solid: 3; the kind of bond: one to the solid)", "what_changes": "the bond", "here": "to *GeH (a dimer bond)"}, {"series": "A molecule breaks one of a surface atom's bonds (the etchant: H₂O; the proton's relay: H₂O; the atom's end groups: (OH); the atom's bonds to the solid: 3; the kind of bond: one to the solid)", "what_changes": "the surface and its site, and where an atom has unlike bonds the one that breaks", "here": "Si₀.₅Ge₀.₅(100)-(2×1), with one H on each dimer atom; site 2; (*Ge)(*GeH)(*Si)Si(OH); bond to *GeH (a dimer bond)"}, {"series": "A molecule breaks one of a surface atom's bonds (the etchant: H₂O; the proton's relay: H₂O; the surface: Si₀.₅Ge₀.₅(100)-(2×1), with one H on each dimer atom; the site: 2; the atom's end groups at first: (OH); the kind of bond: one to the solid; the earlier steps' gas: H₂O)", "what_changes": "the number of earlier steps on that atom, and where an atom has unlike bonds the one that breaks", "here": "0, (*Ge)(*GeH)(*Si)Si(OH), bond to *GeH (a dimer bond)"}], "method": {"slab": "The slab was cut from the bulk crystal, with 7 atomic layers and an H-capped back. The lowest 2 layers and their H are held. For this record DFT relaxed all but the 32 held atoms of the slab's 81 (Ge₂₈Si₂₈H₂₄O), in a periodic cell of 11.07 by 11.07 Å at 90° (1.22 nm²) that is 25 Å high. The cell's sides and the held atoms' places were set beforehand, with our DFT code, another plane-wave PAW code.", "dft": "Plane-wave PAW DFT in VASP 6.6.1, with a cutoff of 500 eV, a 2×2 mesh of k-points shifted from Γ by 0.5 and 0.5 of a step, Gaussian smearing of 0.01 eV and a dipole correction. Each gas is one molecule in a box, at the same cutoff. The PAW datasets are VASP's Ge_GW, Ge_d, H_GW, O_GW_new and Si, whose projectors are applied in real space on slabs. Of an element's two, the one with the d shell as valence is for its atoms in the bonds that the search named, those that leave, those bound to N, O or F before the step, and a gas's. Structures were converged on r²SCAN+rVV10's own forces, to 0.03 eV/Å unless a doubt says otherwise, by our optimiser, in which a learned potential only chooses the next point. Each energy is then a single point from a fresh start, with its total moment held at a whole number. Where a closed shell on a slab had orbitals that polarise easily, or a narrow gap, a start with opposed moments was tried too, and a triplet if that won, if the gap was narrow or, in r²SCAN+rVV10, if one atom had filled and empty levels close together. A molecule with a small gap was tried at other total moments. Other methods began from r²SCAN+rVV10's moments, and on a slab kept an open shell's total. The lowest state is given, and that search can miss a lower one. The values in HSE06-D3(BJ), rev-vdW-DF2 and RPBE are such single points on r²SCAN+rVV10's structures, and not those methods' own minima or saddles. RPBE has no dispersion term, so can put a state that dispersion binds, as it does a large adsorbed molecule, far too high. Short launches in RPBE start each run, seed its spins, and print the charges of r²SCAN+rVV10's orbitals, which they then hold still. Their energies and forces, of which VASP can warn, aren't used. HSE06's exact exchange is on VASP's coarser grid (PRECFOCK = Fast), which by an estimate puts about 1% of such cases off by 0.02 to 0.05 eV, or over 10% of a small value.", "search": "Paths were searched with the potential PET-MAD (PET-MAD-S 1.6, learned from r²SCAN without spin), with D3(BJ) added. From 1 choice of reacting atoms it relaxed 179 poses with the bonds half made, tried to climb from 26 of them to saddles, and drove the bonds from 16 other starts, and found 4 paths, repeats included. 4 of the lowest paths were then tried in DFT. The record gives one that runs downhill from the gas if there is one, and otherwise the lowest, preferring those without side reactions. Each saddle has a negative curvature in DFT, and was followed down on both sides. A lower path, or another reaction altogether, may exist. Any barrier between the gas and the path's start wasn't searched for in DFT. Beside those counts, a second search from 40 new starts, with another learned potential, offered DFT two further paths. The lowest product was also sought by a second search, from new starts. Adsorbed forms were then sought again, by 236 relaxations on PET-MAD, this time also keeping those in which a proton passes to a base. DFT relaxed none of the new forms.", "clusters": "A value “on a cluster” is the slab's in HSE06-D3(BJ), plus the named method's less HSE06-D3(BJ)'s on H18Ge5O3Si4, which is cut from each structure around the reacting atoms, with H on its 12 cut bonds. A gas is its own cluster. Those runs are PySCF's, all-electron and scalar-relativistic (X2C), with density fitting and no counterpoise correction. The functionals are in x2c-TZVPPall with added diffuse functions, and the VV10 and rVV10 terms are evaluated on densities that were converged without them. Whatever the cluster leaves out, such as most of a molecule's binding by dispersion, stays the hybrid's. As a test of the cut, the change from r²SCAN+rVV10 to HSE06-D3(BJ) in the barrier differs by 0.02 eV between cluster and slab, or 2% of that value. In six steps of deposition, ωB97M-V's values on a cluster lay a mean 0.07 eV (6%) from its values on the whole slab in our DFT code, mostly binding more, and 0.19 eV (25%) for one adsorption.", "zero_point_terms": "They are harmonic, from the vibrations of 15 atoms at and around the reacting bonds, with all the others held. DFT's are from central differences of 0.03 Å, which soften the turning of an X–H, so that a free H₂'s or HF's reads up to about 200i cm⁻¹. "}, "known_errors": ["Where 17 saddles from the same search were set against experiments, mostly for small molecules on silicon and metals, r²SCAN+rVV10's energy from the gas was off by 0.38 eV on average (70% of their mean size), and too low in 16. Against seven measured activation energies of eliminations from silanes, halodisilanes and germanes in the gas, r²SCAN+rVV10 with zero-point terms was off by 0.18 eV on average (8%), and missed our mark on the changes between like reactions (0.28 eV off, or about 100% of their mean size). On those molecules ωB97M-V (7%) and CCSD(T) (5%) met our marks. The highest step of one atom's removal didn't predict the measured activation energies of eight whole etches of Si and SiO₂, and missed our mark. Three of those, all by halogens or their atoms, had a stage for which no path to a stable product was found, and the other five were off by 0.8 eV on average (about 80%). These checks, and any counts of repeated searches, are from calculations in our DFT code, another code. The quickest 26 of 28 steps that were searched afresh in both codes had the same sort of outcome, though in one a search found only a part of the path. Their r²SCAN+rVV10 barriers and other energies differed by a mean 0.018 eV (under 2%), and by at most 0.05 eV but for two reaction energies (0.13 and 0.28 eV), whose searches probably found different products. The other 2 weren't compared.", "In a random 44 steps with a whole barrier, a harder search from another seed moved that by a mean 0.04 eV (3%), and lowered no highest saddle by over 0.05 eV, but in two it found only a barrier 0.3 or 0.5 eV (5 or 48%) higher. Of eight with a partial or stray path, it lowered one by 1.05 eV (75% of those barriers' mean). Of 11 with no barrier, it gave a saddle in one. ", "Energies are electronic ones, extrapolated to no smearing, with no zero-point, thermal or entropy terms and no spin–orbit coupling. They hold for this slab and coverage, and the slab's size wasn't varied for this case.", "A lower adsorbed form may still lie nearby. "], "doubts": ["The alloy is one random arrangement, with each layer half Ge and every dimer Si–Ge, whereas Ge gathers at a real face.", "Some of these results are doubtful; see the notes after them."], "reacting_bonds": {"mechanism_searched": "The reacting Si atom gains OH, and the Ge atom from which it parts gains H. The proton goes by way of a second H₂O, which takes it and gives up one of its own.", "site_and_mechanism": "by a relay", "bonds_to_form": ["Si49–O82", "O85–H83", "Ge52–H86"], "bonds_to_break": ["O82–H83", "O85–H86", "Si49–Ge52"]}, "outcome": "One saddle was found on the path.", "values": [{"quantity": "barrier", "definition": "The energy of the saddle less that of the adsorbed complex. The path itself starts 0.30 eV above the latter, and no barrier between those two was calculated.", "eV": {"r²SCAN+rVV10": 0.95, "HSE06-D3(BJ)": 1.03, "rev-vdW-DF2": 0.91, "RPBE": 1.39, "ωB97M-V on a cluster": 1.0}, "agreement": "The slab's 3 methods with dispersion span 0.12 eV, or 13% of r²SCAN+rVV10's value.", "zero_point_term_to_add_eV": {"r²SCAN+rVV10": -0.05}}, {"quantity": "saddle's energy from the gas", "definition": "The energy of the saddle less that of the reactants apart. It's negative where the saddle lies below the gas's level.", "eV": {"r²SCAN+rVV10": 0.02, "HSE06-D3(BJ)": 0.17, "rev-vdW-DF2": 0.06, "RPBE": 1.02, "ωB97M-V on a cluster": 0.16}, "agreement": "The slab's 3 methods with dispersion agree on the sign, and span 0.15 eV.", "zero_point_term_to_add_eV": {"r²SCAN+rVV10": 0.14}}, {"quantity": "reverse barrier", "definition": "The energy of the saddle less that of the path's end.", "eV": {"r²SCAN+rVV10": 1.31, "HSE06-D3(BJ)": 1.31, "rev-vdW-DF2": 1.16, "RPBE": 1.38, "ωB97M-V on a cluster": 1.47}, "agreement": "The slab's 3 methods with dispersion span 0.15 eV, or 11% of r²SCAN+rVV10's value.", "zero_point_term_to_add_eV": {"r²SCAN+rVV10": 0.09}}, {"quantity": "adsorption energy", "definition": "The energy of the adsorbed complex less that of the reactants apart. It's negative where the gas binds, before it reacts. Only places near the reacting sites were searched.", "eV": {"r²SCAN+rVV10": -0.94, "HSE06-D3(BJ)": -0.86, "rev-vdW-DF2": -0.86, "RPBE": -0.37, "ωB97M-V on a cluster": -0.83}, "agreement": "The slab's 3 methods with dispersion agree on the sign, and span 0.08 eV, or 9% of r²SCAN+rVV10's value. RPBE, without dispersion, has the same sign as r²SCAN+rVV10.", "zero_point_term_to_add_eV": {"r²SCAN+rVV10": 0.2}}, {"quantity": "reaction energy", "definition": "The energy of the products apart less that of the reactants apart. It's negative where the step releases energy. The surface after was relaxed from this path's end, and may not be in its lowest form.", "eV": {"r²SCAN+rVV10": -1.06, "HSE06-D3(BJ)": -0.92, "rev-vdW-DF2": -0.91, "RPBE": -0.38, "ωB97M-V on a cluster": -1.1}, "agreement": "The slab's 3 methods with dispersion agree on the sign, and span 0.15 eV, or 14% of r²SCAN+rVV10's value. RPBE, without dispersion, has the same sign as r²SCAN+rVV10.", "zero_point_term_to_add_eV": {"r²SCAN+rVV10": 0.0}}, {"quantity": "reaction energy before anything leaves", "definition": "The energy of the path's end less that of the reactants apart.", "eV": {"r²SCAN+rVV10": -1.29, "HSE06-D3(BJ)": -1.14, "rev-vdW-DF2": -1.1, "RPBE": -0.36, "ωB97M-V on a cluster": -1.3}, "agreement": "The slab's 3 methods with dispersion agree on the sign, and span 0.19 eV, or 15% of r²SCAN+rVV10's value. RPBE, without dispersion, has the same sign as r²SCAN+rVV10.", "zero_point_term_to_add_eV": {"r²SCAN+rVV10": 0.05}}, {"quantity": "desorption energy of what leaves", "definition": "The energy of the products apart less that of the path's end. It includes the surface's relaxation afterwards, and no barrier to it was searched for.", "eV": {"r²SCAN+rVV10": 0.23, "HSE06-D3(BJ)": 0.21, "rev-vdW-DF2": 0.19, "RPBE": -0.02, "ωB97M-V on a cluster": 0.2}, "agreement": "The slab's 3 methods with dispersion agree on the sign, and span 0.04 eV, or 17% of r²SCAN+rVV10's value.", "zero_point_term_to_add_eV": {"r²SCAN+rVV10": -0.05}}], "rate_constants": {"about": "log₁₀ of rates in s⁻¹ over one saddle at one site, by harmonic transition-state theory. Each takes its method's energies, and r²SCAN+rVV10's quantum vibrations of the atoms that the zero-point terms cover, with those under 50 cm⁻¹ raised to that. The spread is that of the methods with dispersion. It isn't the whole error, since tunnelling, other paths, anharmonic motion and the other atoms' entropy are left out. None is given where a barrier is too low for the theory, or from a molecule that the method binds by under 3kT. They haven't been checked against measurements, and aren't rates of growth or etching.", "tables": [{"of": "From the adsorbed complex over the saddle. The molecule can desorb instead, so this doesn't rank gases by how readily they react.", "rates": [{"celsius": 25, "log10_per_second": {"r²SCAN+rVV10": -3.6, "HSE06-D3(BJ)": -4.9, "rev-vdW-DF2": -2.9, "RPBE": -11.0, "ωB97M-V on a cluster": -4.4}, "spread_in_decades": 2.0}, {"celsius": 250, "log10_per_second": {"r²SCAN+rVV10": 2.7, "HSE06-D3(BJ)": 2.0, "rev-vdW-DF2": 3.1, "RPBE": -1.5, "ωB97M-V on a cluster": 2.3}, "spread_in_decades": 1.1}, {"celsius": 600, "log10_per_second": {"r²SCAN+rVV10": 6.1, "HSE06-D3(BJ)": 5.6, "rev-vdW-DF2": 6.3, "RPBE": null, "ωB97M-V on a cluster": 5.8}, "spread_in_decades": 0.7}]}, {"of": "Backwards from the path's end over the saddle. The molecule can desorb instead, so this doesn't rank gases by how readily they react.", "rates": [{"celsius": 25, "log10_per_second": {"r²SCAN+rVV10": -12.8, "HSE06-D3(BJ)": -12.9, "rev-vdW-DF2": -10.3, "RPBE": null, "ωB97M-V on a cluster": -15.6}, "spread_in_decades": 5.3}, {"celsius": 250, "log10_per_second": {"r²SCAN+rVV10": -3.1, "HSE06-D3(BJ)": -3.1, "rev-vdW-DF2": -1.7, "RPBE": null, "ωB97M-V on a cluster": -4.7}, "spread_in_decades": 3.0}]}]}, "notes": ["A separate search over sites and conformers found no product of this equation alone that lies more than 0.05 eV below this path's.", "The first search's path had its top at +0.02 eV from the reactants apart in r²SCAN+rVV10, and a saddle at which none of the step's bonds was clearly changing. So the search was repeated from another seed. That gave a path whose saddles and end reach +0.02 eV, and whose reaction energy, with any further reactions, is -1.06 eV. It was less sound or not clearly better, so this record gives the first. The first's reaction energy is -1.06 eV."], "states": {"about": "All of these are r²SCAN+rVV10's, unless a key names another method. An atom's number is its place in the cell, and a bonded neighbour is any atom within about 1.3 times the sum of the covalent radii, which at a saddle can be a mere contact. Energies count from the surface before the step, with any arriving gas far away. An imaginary wavenumber is from DFT's curvature along a direction that the optimiser's model gave, so its size is roughly a lower limit. Stiff vibrations are the harmonic ones above 1300 cm⁻¹, of the atoms around the reacting bonds alone. A slab's gap and edges are those of the whole thin slab at its k-points, surface states and underside included, so they aren't the material's own. Those points omit Γ, so they can overstate even the slab's gap, and serve only to compare states. Where a molecule has no bound empty level, its LUMO is a state of its box. The dipole is the whole cell's, and is positive where its positive end is on top. Bader's charges are left out where their basins were doubtful, and on a slab with covalent bonds between like atoms, where their signs can mislead. Hirshfeld's are on another scale, and are usually several times smaller. ", "in_order": [{"state": "the surface before the step", "is": "a minimum", "lengths_Å": {"Si49–Ge52": 2.46}, "stiff_vibrations_per_cm": [2040, 3816], "bonded_neighbours_Å": {"Si49": "O80 1.66, Si42 2.36, Ge41 2.40, Ge52 2.46", "Ge52": "H75 1.54, Ge44 2.44, Ge45 2.45, Si49 2.46"}, "hirshfeld_charges_e": {"Si49": 0.18, "Ge52": 0.04}, "gap_eV": {"r²SCAN+rVV10": 1.63, "HSE06-D3(BJ)": 2.02}, "band_edges_from_the_vacuum_eV": {"r²SCAN+rVV10": {"highest_filled": -4.92, "lowest_empty": -3.29}, "HSE06-D3(BJ)": {"highest_filled": -5.13, "lowest_empty": -3.11}}, "dipole_e_Å": 0.1}, {"state": "the first arriving gas", "is": "a molecule of H₂O", "lengths_Å": {"O82–H83": 0.96}, "stiff_vibrations_per_cm": [1629, 3778, 3882], "bonded_neighbours_Å": {"O82": "H83 0.96, H84 0.96", "H83": "O82 0.96"}, "hirshfeld_charges_e": {"O82": -0.31, "H83": 0.15}, "homo_lumo_gap_eV": {"r²SCAN+rVV10": 7.19, "HSE06-D3(BJ)": 7.95}}, {"state": "the second arriving gas", "is": "a molecule of H₂O", "lengths_Å": {"O85–H86": 0.96}, "stiff_vibrations_per_cm": [1629, 3778, 3882], "bonded_neighbours_Å": {"O85": "H86 0.96, H87 0.96", "H86": "O85 0.96"}, "hirshfeld_charges_e": {"O85": -0.31, "H86": 0.15}, "homo_lumo_gap_eV": {"r²SCAN+rVV10": 7.19, "HSE06-D3(BJ)": 7.95}}, {"state": "the adsorbed complex", "is": "a minimum off the path, the lowest that was found with the gas whole, which may lie at another site", "energy_eV": -0.94, "lengths_Å": {"O85–H83": 1.84, "O82–H83": 0.98, "O85–H86": 0.97, "O82–H81": 1.72, "H86–O80": 2.07}, "stiff_vibrations_per_cm": [1626, 1644, 2053, 3252, 3477, 3628, 3803, 3837], "bonded_neighbours_Å": {"O80": "H81 0.99, Si49 1.65", "H81": "O80 0.99", "O82": "H84 0.96, H83 0.98", "H83": "O82 0.98", "O85": "H87 0.96, H86 0.97", "H86": "O85 0.97"}, "hirshfeld_charges_e": {"O80": -0.29, "H81": 0.11, "O82": -0.25, "H83": 0.12, "O85": -0.26, "H86": 0.13}, "gap_eV": {"r²SCAN+rVV10": 1.64, "HSE06-D3(BJ)": 2.03}, "dipole_e_Å": 0.17}, {"state": "the path's start", "is": "a minimum", "energy_eV": -0.63, "lengths_Å": {"Si49–O82": 3.45, "O85–H83": 1.97, "Ge52–H86": 3.53, "O82–H83": 0.97, "O85–H86": 0.96, "Si49–Ge52": 2.45}}, {"state": "the saddle", "is": "a saddle", "energy_eV": 0.02, "lengths_Å": {"Si49–O82": 1.79, "O85–H83": 1.4, "Ge52–H86": 2.45, "O82–H83": 1.07, "O85–H86": 0.98, "Si49–Ge52": 3.58}, "angles_deg": {"H83–O82–Si49": 129, "Ge52–Si49–O82": 69, "O82–H83–O85": 173, "H86–O85–H83": 96, "O85–H86–Ge52": 138, "Si49–Ge52–H86": 81}, "stiff_vibrations_per_cm": [1568, 1638, 1872, 2000, 3427, 3644, 3659, 3666], "bonded_neighbours_Å": {"Si49": "O80 1.66, O82 1.79, Si42 2.35, Ge41 2.40", "Ge52": "H75 1.58, Ge44 2.44, Ge45 2.46", "O82": "H84 0.97, H83 1.07, Si49 1.79", "H83": "O82 1.07", "O85": "H87 0.97, H86 0.98", "H86": "O85 0.98"}, "hirshfeld_charges_e": {"Si49": 0.29, "Ge52": -0.09, "O82": -0.15, "H83": 0.12, "O85": -0.19, "H86": 0.14}, "gap_eV": {"r²SCAN+rVV10": 1.64, "HSE06-D3(BJ)": 2.03}, "dipole_e_Å": 0.35}, {"state": "the path's end", "is": "a minimum", "energy_eV": -1.29, "lengths_Å": {"Si49–O82": 1.65, "O85–H83": 0.97, "Ge52–H86": 1.52, "O82–H83": 2.02, "O85–H86": 2.82, "Si49–Ge52": 4.33}, "stiff_vibrations_per_cm": [1628, 2039, 2145, 3702, 3746, 3770, 3846], "bonded_neighbours_Å": {"Si49": "O80 1.64, O82 1.65, Si42 2.35, Ge41 2.40", "Ge52": "H86 1.52, H75 1.55, Ge44 2.43, Ge45 2.44", "O82": "H84 0.97, Si49 1.65", "H83": "O85 0.97", "O85": "H87 0.96, H83 0.97", "H86": "Ge52 1.52"}, "hirshfeld_charges_e": {"Si49": 0.3, "Ge52": 0.11, "O82": -0.25, "H83": 0.1, "O85": -0.31, "H86": -0.05}, "gap_eV": {"r²SCAN+rVV10": 1.71, "HSE06-D3(BJ)": 2.11}, "dipole_e_Å": -0.25}, {"state": "the surface after the step", "is": "a minimum", "lengths_Å": {"Si49–O82": 1.64, "Ge52–H86": 1.53, "Si49–Ge52": 4.32}, "stiff_vibrations_per_cm": [2036, 2126, 3747, 3804], "bonded_neighbours_Å": {"Si49": "O80 1.64, O82 1.64, Si42 2.35, Ge41 2.40", "Ge52": "H86 1.53, H75 1.55, Ge44 2.43, Ge45 2.44", "O82": "H84 0.96, Si49 1.64", "H86": "Ge52 1.53"}, "hirshfeld_charges_e": {"Si49": 0.3, "Ge52": 0.11, "O82": -0.28, "H86": -0.06}, "gap_eV": {"r²SCAN+rVV10": 1.71, "HSE06-D3(BJ)": 2.11}, "band_edges_from_the_vacuum_eV": {"r²SCAN+rVV10": {"highest_filled": -4.97, "lowest_empty": -3.26}, "HSE06-D3(BJ)": {"highest_filled": -5.2, "lowest_empty": -3.09}}, "dipole_e_Å": 0.06}, {"state": "the leaving gas", "is": "a molecule of H₂O", "lengths_Å": {"O85–H83": 0.96}, "stiff_vibrations_per_cm": [1630, 3779, 3883], "bonded_neighbours_Å": {"H83": "O85 0.96", "O85": "H87 0.96, H83 0.96"}, "hirshfeld_charges_e": {"H83": 0.15, "O85": -0.31}, "homo_lumo_gap_eV": {"r²SCAN+rVV10": 7.2, "HSE06-D3(BJ)": 7.95}}]}, "structures": {"about": "Positions in Å of the reacting groups and the atoms that hold them, with the vacuum along +z. The minima and saddles are r²SCAN+rVV10's. The slab is periodic in its plane, so two bonded atoms may be printed a cell apart.", "the path's start": "Ge41 4.22 4.09 13.96; Si42 7.00 6.84 13.89; Ge44 6.82 1.42 13.91; Ge45 9.65 4.23 13.91; Si49 6.08 5.05 15.15; Ge52 7.76 3.28 15.16; H75 8.09 2.85 16.60; O80 5.76 5.40 16.75; O82 8.58 5.48 17.48; H83 9.06 4.69 17.76; H84 7.64 5.31 17.64; O85 10.42 3.28 17.99; H86 10.34 2.48 17.45; H87 11.32 3.59 17.83", "the saddle": "Ge41 4.22 4.04 13.98; Si42 6.99 6.87 13.85; Ge44 6.91 1.43 13.99; Ge45 9.60 4.13 13.90; Si49 5.48 5.67 15.20; Ge52 7.96 3.10 15.42; H75 8.98 2.16 16.19; O80 4.35 6.73 15.81; O82 6.04 5.44 16.88; H83 7.04 5.35 17.26; H84 5.50 6.03 17.44; O85 8.27 5.17 17.89; H86 8.48 4.30 17.48; H87 8.95 5.77 17.53", "the path's end": "Ge41 4.19 4.12 13.99; Si42 6.96 6.90 13.86; Ge44 6.85 1.39 13.96; Ge45 9.66 4.20 13.90; Si49 5.56 5.63 15.26; Ge52 8.56 2.51 15.27; H75 9.65 1.42 15.38; O80 4.64 6.55 16.26; O82 6.58 4.84 16.28; H83 8.13 5.33 17.48; H84 6.19 4.44 17.07; O85 8.51 5.18 18.36; H86 8.23 2.92 16.71; H87 9.41 5.52 18.29"}, "notes_on_the_results": {"doubts": ["At the saddle none of the step's own bonds is clearly forming or breaking: each is either well beyond a bond's length or little changed by the unstable mode, in which H75 moves most. So it's either a very loose saddle or that of another motion on the way, such as a group's turning. Values that rest on it are this path's, and a better path may lie lower."]}, "run_times": ["relaxations with the learned potential PET-MAD and D3(BJ) (81 atoms): 56 s on 8 vCPUs (AMD EPYC).", "search for the step's paths with the learned potential PET-MAD and D3(BJ), 2 runs (87 atoms): 6,190 to 10,723 s each on 16 vCPUs (AMD EPYC).", "starts for a second search with the learned potential PET-MAD and D3(BJ), 2 runs (87 atoms): 207 s each on 8 vCPUs (AMD EPYC).", "searches for saddles and their ends with a learned potential, and not DFT, 2 runs (87 atoms): 148 to 162 s each on one shared H100.", "single points on a second search's paths with the learned potential PET-MAD and D3(BJ), 2 runs (87 atoms): 53 to 208 s each on 4 vCPUs (AMD EPYC, Intel Xeon).", "search for the lowest product with the learned potential PET-MAD and D3(BJ), 2 runs (84 to 87 atoms): 252 to 263 s each on 16 vCPUs (AMD EPYC).", "first guesses at the step's saddles with the learned potential PET-MAD and D3(BJ) (84 atoms): 371 s on 16 vCPUs (AMD EPYC).", "relaxations with a learned potential, and not DFT (84 atoms): 36 s on one shared H100.", "checks of the proposed structures with the learned potential PET-MAD and D3(BJ) (84 atoms): 17 s on 8 vCPUs (AMD EPYC).", "search for adsorbed complexes with the learned potential PET-MAD and D3(BJ), 2 runs (87 atoms): 499 to 529 s each on 16 vCPUs (AMD EPYC).", "single points of a molecule or a capped cluster in HSE06-D3(BJ), ωB97M-V, r²SCAN+rVV10, in a triple-zeta basis, in PySCF, 5 runs (24 to 30 atoms): 256 to 464 s each on 16 vCPUs (AMD EPYC, Intel Xeon).", "single points of a molecule or a capped cluster in HSE06-D3(BJ), ωB97M-V, r²SCAN+rVV10, in a triple-zeta basis, in PySCF, 2 runs (3 atoms): 10 to 12 s each on 8 vCPUs (AMD EPYC)."]}